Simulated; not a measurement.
{"formula": "CsLiP2O6", "space_group": "Fdd2", "property": "electric field gradients and quadrupole couplings", "method": {"name": "r²SCAN", "program": "dft", "known_error": "In our tests on 74 crystals, 83 quadrupole couplings of various elements lay typically 10% from the measured ones, and within 25% four times in five, though small ones can be far off."}, "notes": ["The gradients are for atoms at rest. Vzz is the tensor's principal value of largest size. A coupling is the size of eQVzz/h, for the isotope's tabulated quadrupole moment Q (Stone, IAEA, INDC(NDS)-0833, 2021). A site's number counts its element's sites in the structure's order.", "The remaining notes are on the crystal's structure and ground state.", "The gap in r²SCAN is typically 20 to 30% too narrow, by our tests."], "caution": "Some of these results are doubtful; see the notes after them.", "values": {"sites": {"Cs1": {"Vzz_1e21_V_per_m2": 4.97, "asymmetry": 0.33, "isotope": "133Cs", "quadrupole_coupling_size_MHz": 0.412, "highest_NQR_line_MHz": 0.087}, "Cs2": {"Vzz_1e21_V_per_m2": -3.09, "asymmetry": 0.41, "isotope": "133Cs", "quadrupole_coupling_size_MHz": 0.257, "highest_NQR_line_MHz": 0.054}, "Li1": {"Vzz_1e21_V_per_m2": -0.049, "asymmetry": 0.42, "Vzz_axis": "towards a neighbouring O", "isotope": "7Li", "quadrupole_coupling_size_MHz": 0.048, "highest_NQR_line_MHz": 0.025}, "Li2": {"Vzz_1e21_V_per_m2": -0.049, "asymmetry": 0.99, "isotope": "7Li", "quadrupole_coupling_size_MHz": 0.048, "highest_NQR_line_MHz": 0.028}, "P1": {"Vzz_1e21_V_per_m2": -8.59, "asymmetry": 0.51}, "P2": {"Vzz_1e21_V_per_m2": -8.07, "asymmetry": 0.67}, "P3": {"Vzz_1e21_V_per_m2": -8.73, "asymmetry": 0.47}, "P4": {"Vzz_1e21_V_per_m2": -8.33, "asymmetry": 0.63}, "O1": {"Vzz_1e21_V_per_m2": 7.93, "asymmetry": 0.12, "isotope": "17O", "quadrupole_coupling_size_MHz": 4.91, "highest_NQR_line_MHz": 1.47}, "O2": {"Vzz_1e21_V_per_m2": 13.4, "asymmetry": 0.31, "isotope": "17O", "quadrupole_coupling_size_MHz": 8.28, "highest_NQR_line_MHz": 2.44}, "O3": {"Vzz_1e21_V_per_m2": 13.4, "asymmetry": 0.38, "isotope": "17O", "quadrupole_coupling_size_MHz": 8.31, "highest_NQR_line_MHz": 2.43}, "O4": {"Vzz_1e21_V_per_m2": 7.88, "asymmetry": 0.19, "isotope": "17O", "quadrupole_coupling_size_MHz": 4.88, "highest_NQR_line_MHz": 1.45}, "O5": {"Vzz_1e21_V_per_m2": 7.76, "asymmetry": 0.14, "isotope": "17O", "quadrupole_coupling_size_MHz": 4.8, "highest_NQR_line_MHz": 1.43}, "O6": {"Vzz_1e21_V_per_m2": 7.89, "asymmetry": 0.21, "isotope": "17O", "quadrupole_coupling_size_MHz": 4.88, "highest_NQR_line_MHz": 1.45}, "O7": {"Vzz_1e21_V_per_m2": 7.71, "asymmetry": 0.12, "isotope": "17O", "quadrupole_coupling_size_MHz": 4.77, "highest_NQR_line_MHz": 1.43}, "O8": {"Vzz_1e21_V_per_m2": 13.6, "asymmetry": 0.49, "isotope": "17O", "quadrupole_coupling_size_MHz": 8.42, "highest_NQR_line_MHz": 2.42}, "O9": {"Vzz_1e21_V_per_m2": 7.66, "asymmetry": 0.2, "isotope": "17O", "quadrupole_coupling_size_MHz": 4.74, "highest_NQR_line_MHz": 1.41}, "O10": {"Vzz_1e21_V_per_m2": 14.2, "asymmetry": 0.28, "isotope": "17O", "quadrupole_coupling_size_MHz": 8.78, "highest_NQR_line_MHz": 2.59}, "O11": {"Vzz_1e21_V_per_m2": 7.91, "asymmetry": 0.12, "isotope": "17O", "quadrupole_coupling_size_MHz": 4.9, "highest_NQR_line_MHz": 1.46}, "O12": {"Vzz_1e21_V_per_m2": 7.86, "asymmetry": 0.25, "isotope": "17O", "quadrupole_coupling_size_MHz": 4.86, "highest_NQR_line_MHz": 1.44}}}, "structure": {"cell": {"a": 18.998, "b": 19.505, "c": 13.185}, "sites": [["Cs", "16b", 0.0014, 0.1281, 0], ["Cs", "16b", 0.1239, 0.2706, 0.7704], ["Li", "16b", 0.0199, 0.0942, 0.2793], ["Li", "16b", 0.1027, 0.0127, 0.8045], ["P", "16b", 0.0096, 0.3413, 0.0013], ["P", "16b", 0.0207, 0.387, 0.2182], ["P", "16b", 0.0792, 0.2469, 0.2548], ["P", "16b", 0.1194, 0.4738, 0.7213], ["O", "16b", 0.0113, 0.3881, 0.9128], ["O", "16b", 0.0199, 0.3059, 0.2408], ["O", "16b", 0.0276, 0.39, 0.0964], ["O", "16b", 0.0436, 0.1817, 0.2285], ["O", "16b", 0.0501, 0.0874, 0.7477], ["O", "16b", 0.0536, 0.2784, 0.003], ["O", "16b", 0.0626, 0.426, 0.6894], ["O", "16b", 0.0707, 0.1794, 0.529], ["O", "16b", 0.0847, 0.4201, 0.2603], ["O", "16b", 0.0877, 0.2539, 0.3761], ["O", "16b", 0.1015, 0.0332, 0.2871], ["O", "16b", 0.1041, 0.016, 0.9532]], "relaxed_in": "r²SCAN", "starting_structure": "a measured one from the Crystallography Open Database"}, "ground_state": {"method": "r²SCAN", "program": "dft", "energy_above_hull_meV_per_atom": 0, "magnetic_order": "none"}, "notes_on_the_results": {"notes": ["Where the asymmetry is near 1, Vzz's sign and axis say little."]}, "run_times": {"this_property": ["r²SCAN single point with electric field gradients (80 atoms, 32 k-points): 52 s on 16 vCPUs (AMD EPYC)."]}}